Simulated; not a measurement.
{"formula": "Rb3LiZn2F9", "space_group": "P-3m1", "property": "Bader charges", "method": {"name": "r²SCAN, with Bader's analysis of the density", "program": "our DFT code", "known_error": "In our tests on over 100 crystals, our DFT code's and VASP's mean charges of an element differed by 0.01 e in the median, and by about 0.3 e at most, in perchlorates, where our DFT code's match a calculation with all the electrons."}, "notes": ["A Bader charge is not an oxidation state: in a salt it's usually smaller, and in an alloy it also counts how the atoms share the space.", "Our own script averages the atoms' charges, and gives any maximum of the density on a bond between two like atoms of a non-metal or metalloid to those atoms.", "Electrons between the atoms, as in an electride, count as an atom's unless the density has a maximum there.", "The remaining notes are on the crystal's structure and ground state.", "Without a U, r²SCAN can turn an insulating oxide or halide with moments into a metal.", "r²SCAN can give a metal moments that are too large, or that the real one lacks, and can choose the wrong order."], "caution": "The crystal's structure or ground state is in some doubt; see the notes after the results.", "structure": {"cell": {"a": 5.766, "c": 7.096}, "sites": [["Rb", "1a", 0, 0, 0], ["Rb", "2d", "1/3", "2/3", 0.3433], ["Li", "1b", 0, 0, 0.5], ["Zn", "2d", "1/3", "2/3", 0.8313], ["F", "3e", 0.5, 0, 0], ["F", "6i", 0.1708, 0.8292, 0.6778]], "relaxed_in": "r²SCAN", "starting_structure": "a calculated one from the Alexandria database"}, "values": {"mean_charges_e": {"Rb": 0.9, "Li": 0.93, "Zn": 1.61, "F": -0.76}, "mean_basin_volumes_Å3": {"Rb": 21.3, "Li": 3.3, "Zn": 8.0, "F": 13.5}}, "ground_state": {"method": "r²SCAN", "program": "our DFT code", "energy_above_hull_meV_per_atom": 3, "magnetic_order": "ferromagnetic", "kind_of_order_is_decided_in_this_method": false}, "notes_on_the_results": {"notes": ["The remaining notes are on the crystal's structure and ground state.", "The magnetic order is undecided, since the lowest states are too close to rank with confidence.", "The Zn ions lie on a symmetry axis and, by a rough count from the net moment, may have their d level partly filled, and no run started from a Jahn–Teller distortion that alternates from ion to ion. So r²SCAN could have missed a gap that needs such a distortion, or an order of the orbitals or charges.", "The ground state's Fermi level lies about 0.2 eV below a gap of about 6.1 eV, with 1 hole between them for every 15 atoms."]}, "run_times": {"this_property": ["Our DFT code, r²SCAN single point with Bader charges (15 atoms, 486 k-points, spin-polarised): 26 s on 16 vCPUs (Intel Xeon)."]}}